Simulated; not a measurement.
{"formula": "LaAgZnF6", "space_group": "P4_2nm", "property": "Bader charges", "method": {"name": "r²SCAN, with Bader's analysis of the density", "program": "our DFT code", "known_error": "In our tests on over 100 crystals, our DFT code's and VASP's mean charges of an element differed by 0.01 e in the median, and by about 0.3 e at most, in perchlorates, where our DFT code's match a calculation with all the electrons."}, "notes": ["A Bader charge is not an oxidation state: in a salt it's usually smaller, and in an alloy it also counts how the atoms share the space.", "Our own script averages the atoms' charges, and gives any maximum of the density on a bond between two like atoms of a non-metal or metalloid to those atoms.", "The remaining notes are on the crystal's structure and ground state.", "r²SCAN puts Cu's and Ag's filled d levels too high, so such a compound's gap is typically 1 to 2 eV too narrow, and can close."], "structure": {"cell": {"a": 5.246, "c": 10.471}, "sites": [["Ag", "2a", 0, 0, 0], ["La", "2a", 0, 0, 0.3271], ["Zn", "2a", 0, 0, 0.6643], ["F", "4c", 0.1789, 0.1789, 0.5143], ["F", "4c", 0.188, 0.188, 0.806], ["F", "4c", 0.2288, 0.2288, 0.1738]], "relaxed_in": "r²SCAN", "starting_structure": "a calculated one from the Alexandria database"}, "values": {"mean_charges_e": {"Ag": 0.79, "La": 2.36, "Zn": 1.53, "F": -0.78}, "mean_basin_volumes_Å3": {"Ag": 20.3, "La": 19.5, "Zn": 8.7, "F": 15.9}}, "ground_state": {"method": "r²SCAN", "program": "our DFT code", "energy_above_hull_meV_per_atom": 128, "magnetic_order": "none"}, "run_times": {"this_property": ["Our DFT code, r²SCAN single point with Bader charges (18 atoms, 128 k-points): 33 s on 4 vCPUs (AMD EPYC)."]}}